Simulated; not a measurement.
{"formula": "As2S5", "space_group": "C2/c", "property": "Seebeck coefficient against doping and temperature", "of": {"carriers": "electrons"}, "method": {"name": "Boltzmann equation at a constant relaxation time, on r²SCAN's bands with spin–orbit coupling and without rVV10", "program": "The DFT code and BoltzTraP2 26.3.1", "known_error": "In our only tests with gaps over 1 eV in r²SCAN, on three oxides and TiCoSb, whose gaps reach 2.2 eV, it fell short of all 14 measured coefficients, typically by a third."}, "notes": ["BoltzTraP2 interpolated the bands from 382 k-points that symmetry leaves distinct, and misses further points near the edges by about 1 meV.", "Each mass is that of one parabolic band with as many electrons and the same conductivity or Seebeck coefficient.", "The values without an axis are for grains of all orientations side by side. In so low a symmetry the axes are the conductivity's principal ones, which are found anew at each doping and temperature.", "While one sign of carrier conducts, the coefficient depends on how the relaxation time changes with energy, and not on its length. The second set of values has scattering in proportion to the density of states, which in doped crystals missed measurements by more, nearly always falling short, and sometimes had the wrong sign.", "The highest power factor is sought among the dopings of 10¹⁷ to 10²¹ per cm³ that give the coefficient the carriers' own sign, and leave the Fermi level within 0.5 eV of the gap.", "Doping only moves the Fermi level in the static crystal's bands, which is crude at 10²¹ per cm³. Phonon drag and polarons are left out, and whether the crystal can be so doped or so heated isn't calculated.", "The remaining notes are on the crystal's structure and ground state.", "The gap in r²SCAN+rVV10 is typically 20 to 30% too narrow, by our tests."], "values": {"net_doping_per_cm3": [1e+18, 1e+19, 1e+20, 1e+21], "seebeck_coefficient_microvolt_per_K": {"300 K": [-665, -466, -268, -71], "600 K": [-714, -516, -317, -115], "900 K": [-740, -544, -345, -144]}, "seebeck_coefficient_with_scattering_by_density_of_states_microvolt_per_K": {"300 K": [-644, -447, -262, -85], "600 K": [-716, -517, -319, -111], "900 K": [-734, -536, -337, -128]}, "seebeck_coefficient_by_axis_microvolt_per_K": {"best conducting": {"300 K": [-670, -472, -272, -65], "600 K": [-708, -509, -310, -102], "900 K": [-726, -530, -330, -125]}, "second": {"300 K": [-638, -440, -248, -104], "600 K": [-741, -543, -347, -164], "900 K": [-786, -590, -392, -192]}, "third": {"300 K": [-638, -440, -248, -104], "600 K": [-746, -548, -353, -174], "900 K": [-803, -606, -408, -215]}}, "conductivity_over_relaxation_time_1e18_per_ohm_m_s": {"300 K": [0.021, 0.21, 2.1, 20], "600 K": [0.02, 0.2, 2.0, 20], "900 K": [0.019, 0.19, 1.9, 18]}, "conductivity_over_relaxation_time_by_axis_1e18_per_ohm_m_s": {"best conducting": {"300 K": [0.052, 0.52, 5.3, 51], "600 K": [0.05, 0.5, 5.0, 47], "900 K": [0.046, 0.46, 4.5, 41]}, "second": {"300 K": [0.0063, 0.063, 0.59, 5.4], "600 K": [0.0061, 0.061, 0.61, 6.9], "900 K": [0.007, 0.07, 0.7, 7.9]}, "third": {"300 K": [0.0044, 0.044, 0.41, 3.8], "600 K": [0.0043, 0.043, 0.43, 5.0], "900 K": [0.0052, 0.052, 0.52, 6.1]}}, "undoped_seebeck_coefficient_microvolt_per_K": {"900 K": -82}, "undoped_seebeck_coefficient_with_scattering_by_density_of_states_microvolt_per_K": {"900 K": -185}, "undoped_seebeck_coefficient_by_axis_microvolt_per_K": {"best conducting": {"900 K": -45}, "second": {"900 K": -218}, "third": {"900 K": -279}}, "undoped_conductivity_over_relaxation_time_1e18_per_ohm_m_s": {"900 K": 0.0011}, "undoped_conductivity_over_relaxation_time_by_axis_1e18_per_ohm_m_s": {"best conducting": {"900 K": 0.0026}, "second": {"900 K": 0.00034}, "third": {"900 K": 0.00025}}, "undoped_carriers_of_each_sign_per_cm3": {"900 K": 3e+16}, "fermi_level_above_the_conduction_band_bottom_eV": {"300 K": [-0.13, -0.07, -0.01, 0.1], "600 K": [-0.32, -0.2, -0.07, 0.09], "900 K": [-0.51, -0.33, -0.15, 0.07]}, "conductivity_mass_in_electron_masses": {"300 K": [1.3, 1.3, 1.3, 1.4], "600 K": [1.4, 1.4, 1.4, 1.4], "900 K": [1.5, 1.5, 1.5, 1.5]}, "seebeck_mass_in_electron_masses": {"300 K": [3.8, 3.8, 3.7, 2.4], "600 K": [2.8, 2.8, 2.7, 2.1], "900 K": [2.3, 2.3, 2.2, 1.9]}, "highest_power_factor_over_relaxation_time_1e10_W_per_m_K2_s": {"300 K": 19, "600 K": 31, "900 K": 40}, "doping_at_that_power_factor_per_cm3": {"300 K": 3e+20, "600 K": 5e+20, "900 K": 7e+20}, "seebeck_coefficient_at_that_power_factor_microvolt_per_K": {"300 K": -176, "600 K": -179, "900 K": -181}, "gap_of_these_bands_eV": 1.57}, "structure": {"cell": {"a": 14.224, "b": 8.616, "c": 6.201, "beta": 112.05}, "sites": [["As", "8f", 0.1263, 0.0888, 0.2716], ["S", "4e", 0, 0.9137, 0.25], ["S", "8f", 0.0399, 0.4197, 0.4195], ["S", "8f", 0.223, 0.077, 0.665]], "relaxed_in": "r²SCAN+rVV10", "starting_structure": "a calculated one from the Open Quantum Materials Database"}, "ground_state": {"method": "r²SCAN+rVV10", "program": "dft", "energy_above_hull_meV_per_atom": 67, "magnetic_order": "none"}, "notes_on_the_results": {"notes": ["The bands have a gap of 1.57 eV, against a gap of 1.58 eV without spin–orbit coupling.", "Within 0.3 eV of their bottom, the conduction bands have minima at the zone-boundary point k = (1, 0, 0) (one valley), at Γ (one valley, 0.01 eV higher) and at the zone-boundary point k = (1, 0, 0) (one valley, 0.07 eV higher). Here k is in the reciprocal axes of the conventional cell. Valleys with a barrier of under 15 meV between them count as one.", "The undoped values hang on the gap, and the coefficient above all on the assumption that electrons and holes have the same relaxation time. At 900 K they hold only for a perfect crystal, since a real one's defects can outnumber so few carriers. At 300 and 600 K the gap is too wide for the sums to give them."]}, "run_times": {"this_property": ["r²SCAN single point (14 atoms, 30 k-points): 8 s on 4 vCPUs (AMD EPYC).", "r²SCAN single point (14 atoms, 126 k-points): 7 s on 16 vCPUs (AMD EPYC).", "r²SCAN single point with band energies, 2 runs (14 atoms, 30 k-points): 7 s (bands at 41 k-points) and 9 s (bands at 77 k-points) on 16 vCPUs (AMD EPYC).", "r²SCAN+SOC single point with band energies, 3 runs (14 atoms, 30 k-points): from 19 s (bands at 40 k-points) to 70 s (bands at 175 k-points) on 16 vCPUs (AMD EPYC), summing to 2.6 min.", "BoltzTraP2, band interpolation and Boltzmann transport (14 atoms, 13 bands, 382 irreducible k-points): 6 s on 4 vCPUs (AMD EPYC).", "BoltzTraP2, band interpolation and search for valleys (14 atoms, 13 bands, 382 irreducible k-points): 3 s on 4 vCPUs (AMD EPYC).", "Together these used 49 vCPU-minutes."]}}